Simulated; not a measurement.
{"formula": "MgAu2Sn", "space_group": "Cmcm", "property": "orbital make-up of the electronic states", "method": {"name": "r²SCAN, with Löwdin's projections of the states", "program": "our DFT code", "known_error": "In our tests on 61 crystals, our DFT code and VASP agreed within 0.05 eV on a centre and 1 point on a share nine times in ten, but another choice of orbitals often changes a share by 10 to 60% of itself, and typically moves a centre by 0.1 eV, or by 0.3 for an early metal's d and 0.7 for a metal's p."}, "notes": ["Our DFT code projects the states on free atoms' orbitals, made orthogonal by Löwdin's method, and our own script averages over energy, so counts and shares are approximate.", "A shell's centre is the mean energy of the middle 80% of its filled states, over all its element's atoms, and its marks are the means around their 10% and 90% points. Its count includes its share of the bonds, so a formally empty shell has one too.", "Energies are from the Fermi level, and states are counted down to −12 eV, or −17 for Sn 5s and Sn 5p. A shell may have gaps between its marks, so its centre is a mean and needn't be a level. Weight in a distant band can pull a mark far out, and the centre too.", "Densities of states are of both spins, and are converged to about 5%, except beside narrow peaks and in dips. Those at the Fermi level are averaged over about 0.1 eV, so beside a steep edge they take in its tail.", "These states are calculated without spin–orbit coupling, which would split Au 5d and Sn 5p."], "caution": "Some of these results are doubtful; see the notes after them.", "structure": {"cell": {"a": 3.749, "b": 19.104, "c": 4.411}, "sites": [["Mg", "4c", 0, 0.0574, 0.25], ["Au", "4c", 0, 0.4462, 0.25], ["Au", "4c", 0, 0.6672, 0.25], ["Sn", "4c", 0, 0.8165, 0.25]], "relaxed_in": "r²SCAN", "starting_structure": "a calculated one from the Alexandria database"}, "values": {"filled_shells": {"Au 5d": {"electrons_per_atom": 9.7, "centre_eV": -5.08, "lower_mark_eV": -6.2, "upper_mark_eV": -3.8}, "Sn 5s": {"electrons_per_atom": 1.8, "centre_eV": -7.05, "lower_mark_eV": -9.9, "upper_mark_eV": -1.6}, "Sn 5p": {"electrons_per_atom": 2.8, "centre_eV": -3.61, "lower_mark_eV": -7.2, "upper_mark_eV": -0.6}}, "states_at_the_fermi_level_per_eV_per_atom": 0.32, "mean_states_per_eV_per_atom_in_ranges_from_the_fermi_level": {"−1.5 to 0 eV": 0.32, "−0.3 to 0 eV": 0.31, "0 to 0.3 eV": 0.32, "0 to 1.5 eV": 0.33}, "shares_at_the_fermi_level_percent": {"Sn 5p": 36, "Au 5d": 12, "Sn 5s": 7, "the rest": 45}, "states_at_the_fermi_level_per_eV_per_atom_of_its_element": {"Au 5d": 0.079, "Sn 5s": 0.088, "Sn 5p": 0.47}}, "ground_state": {"method": "r²SCAN", "program": "our DFT code", "energy_above_hull_meV_per_atom": 66, "magnetic_order": "none"}, "notes_on_the_results": {"notes": ["Within 1.5 eV of the Fermi level the density of states, per eV and atom and averaged over about 0.1 eV, is highest (0.37) at +1.35 eV. Within 1.5 eV of the Fermi level it is lowest (0.29) at +0.45 eV.", "The rest of the states lies in shells that aren't named, such as most elements' outer s, or in no orbital, as between the atoms. At the Fermi level it is so large that the named shells are a poor description. Most metals' empty p shells aren't projected on, so their neighbours' counts and shares take in part of that weight.", "The remaining notes are on the crystal's structure and ground state.", "Learned potentials relaxed some other structures of this formula and put them higher, and DFT didn't calculate them, so one may still be lower."]}, "run_times": {"this_property": ["Our DFT code, r²SCAN single point with density of states (8 atoms, 800 k-points, 4,860-point k-mesh for the density of states): 37 s on 16 vCPUs (AMD EPYC)."]}}